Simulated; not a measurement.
{"formula": "SrRh2Ga2B", "space_group": "P4/mmm", "property": "Bader charges", "method": {"name": "r²SCAN, with Bader's analysis of the density", "program": "our DFT code", "known_error": "In our tests on over 100 crystals, our DFT code's and VASP's mean charges of an element differed by 0.01 e in the median, and by about 0.3 e at most, in perchlorates, where our DFT code's match a calculation with all the electrons."}, "notes": ["A Bader charge is not an oxidation state: in a salt it's usually smaller, and in an alloy it also counts how the atoms share the space.", "Our own script averages the atoms' charges, and gives any maximum of the density on a bond between two like atoms of a non-metal or metalloid to those atoms.", "Electrons between the atoms, as in an electride, count as an atom's unless the density has a maximum there."], "caution": "The crystal's structure or ground state is in some doubt; see the notes after the results.", "structure": {"cell": {"a": 4.165, "c": 5.819}, "sites": [["Sr", "1a", 0, 0, 0], ["Rh", "2e", 0, 0.5, 0.5], ["Ga", "2h", 0.5, 0.5, 0.2326], ["B", "1b", 0, 0, 0.5]], "relaxed_in": "r²SCAN", "starting_structure": "a calculated one from the Alexandria database"}, "values": {"mean_charges_e": {"Sr": 1.36, "Rh": -0.62, "Ga": 0.0, "B": -0.12}, "mean_basin_volumes_Å3": {"Sr": 17.9, "Rh": 18.6, "Ga": 18.4, "B": 9.1}}, "ground_state": {"method": "r²SCAN", "program": "our DFT code", "energy_above_hull_meV_per_atom": 99, "magnetic_order": "ferromagnetic", "kind_of_order_is_decided_in_this_method": false}, "notes_on_the_results": {"notes": ["The remaining notes are on the crystal's structure and ground state.", "The magnetic order is undecided, since the lowest states are too close to rank with confidence. DFT often gives a metal weak moments that the real one lacks, so this one's may not be real."]}, "run_times": {"this_property": ["Our DFT code, r²SCAN single point with Bader charges (6 atoms, 864 k-points, spin-polarised): 51 s on 4 vCPUs (Intel Xeon)."]}}